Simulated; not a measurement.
{"film": "amorphous In–Ga–Zn oxide (In:Ga:Zn = 5:1:6)", "defect": "one added H", "method": "Plane-wave PAW DFT in VASP 6.6.1, with the potentials In_d, Ga_d_GW, Zn, O and H, at 450 eV, in a periodic amorphous cell of about 72 metal atoms, made self-consistent at the one k-point (¼, ¼, ¼). Each run begins with a rough one in PBEsol, which in a charged cell gives a BRMIX warning, as it starts from neutral atoms. Every run is a single point at a structure that r²SCAN relaxed in our DFT code, in a cell that a learned potential had quenched. A defect's structure is a minimum from a search about one site. It needn't be the lowest there, nor its charge the stable one. The cell has one defect for about 100 O, and a uniform background cancels any charge. Its O are matched to the perfect film's by the least movement, which also names any vacant site, and a distance from the defect is from the nearest of that site and its H. r²SCAN and LAK are meta-GGAs, and HSE06 is a screened hybrid. A quadrupole coupling, as NMR sees it, is C_Q = eQV_zz/h, where V_zz is the largest principal value in size of the electric field gradient at the nucleus, with the atoms at rest and no spin. η is that tensor's asymmetry, from 0 to 1, and near 1 the sign of C_Q means little. Q is 2.85783 for ²H, −25.58 for ¹⁷O, 772 for ¹¹⁵In, 107 for ⁷¹Ga and 122 for ⁶⁷Zn, in mb (Pyykkö, Mol. Phys. 116, 1328, 2018), the last good to 8%. The cores are frozen, so their polarisation is left out. The atoms described are any H, any hydroxyl's O, the nearest metal to any H on metal and, where electrons are trapped, the nearby metal or pair of metals whose spheres gain most s electrons in r²SCAN. Beside an H, those must also match the metals that hold the electrons in our DFT code. If that leaves no O or no metal, the most changed one is added, which is that within 4 Å whose 1s level the defect moves most, up or down. In, Ga and Zn count as bonded to O within 2.65, 2.35 and 2.5 Å, and to H within 2.45, 2.2 and 2.25, and H to O within 1.3.", "film's_making": "The film is modelled by 7 cubic, periodic and stoichiometric cells of 162 atoms, with no surface and no hydrogen of their own. A learned potential cooled each from a melt, at 10 K/ps from 1,900 to 700 K, at no pressure. 1 more of this film's cells was dropped for beginning to crystallise. r²SCAN relaxed the cells to zero pressure, though a cube keeps a shear stress of about 1 GPa, and aged them: it put a vacancy (neutral, and +2) or a proton at each O, or a hydride beside each metal atom, relaxed, undid that and relaxed again, and kept any form that was over 0.04 eV lower with no O–O or metal–metal bond. A wider search can still find lower ones. A sputtered or ALD film isn't made so, and its structure may differ.", "known_errors": "Against PySCF's r²SCAN with all electrons in 11 small molecules, the gradients at In, Ga and Zn were on average 10 to 12% too small with the usual potentials, and 2 to 4% with semicore ones, which free the next s and p shells. With either they were about 4% too small at O, and 3% too large at H. In four cells of amorphous InGaZnO₄, semicore potentials raised In's by 10%, Ga's by 9% and Zn's by 4%. No value here is corrected for that. In five defects' cells with the usual potentials, a cutoff of 600 eV or four k-points moved an element's in r²SCAN by under 1% on average. No larger cell was tried, and no second code has repeated a film.", "lab_check": "Against seven measured couplings of Zn, Ga and O in crystalline oxides and hydroxides, r²SCAN's median miss was 20%, which misses our bar of 15%, LAK's 20% and HSE06's 18%. r²SCAN's were 20 to 26% too small at three Ga, 43% at the one Zn, and up to 17% too large at three O. With semicore potentials, which we tried afterwards, its median miss was 18%. We found none at In or H, or in a film.", "series": "Quadrupole couplings: added H atoms in amorphous In–Ga–Zn oxide (In:Ga:Zn = 5:1:6)", "cell": {"name": "cell 2, site 145", "atoms_with_no_defect": "In30 Ga6 Zn36 O90", "side_Å": 12.76, "film's_density_g/cm³": 6.14}, "charge": "+1", "hydrogen_is": "a hydroxyl", "atoms_within_4_Å_of_the_defect_or_described_below,_by_their_numbers_in_this_cell,_xyz_in_Å": "H 162: 0.00 0.00 0.00; O 145: -0.78 -0.22 0.54; O 103: 1.31 0.76 -1.89; O 141: -0.26 -1.97 -1.72; In 3: -0.32 0.18 2.60; In 2: -2.00 -1.61 -0.64; In 23: -2.02 1.72 -0.01; O 79: 1.66 0.51 2.06; In 8: 1.75 -1.34 -1.75; O 102: -0.78 2.25 1.59; O 118: -2.47 0.39 -1.48; Zn 46: 1.78 2.66 -1.29; Zn 39: 2.96 -0.90 1.61; O 150: 3.38 -0.97 -0.33; In 17: 1.36 2.63 1.96; O 115: -1.62 -3.23 0.82; O 119: -0.26 -1.92 3.21; Ga 33: 0.66 0.83 -3.64; O 78: -3.67 -1.27 0.66", "about_this_form": ["A wider search in r²SCAN has since found a lower form at this site and charge.", "The film doesn't go back once this defect is undone, so its changes include a lasting rearrangement."], "nuclei": [{"nucleus": "²H of atom 162", "is": "a hydroxyl's H", "neighbours_(and_how_many_O_each_metal_has)": "nearest O at 0.971 and 2.42 Å; its O has In at 2.15 Å (6 O), In at 2.19 Å (6 O), In at 2.37 Å (5 O)", "C_Q_MHz": {"r²SCAN": 0.285, "LAK": 0.286, "HSE06": 0.287}, "η": {"r²SCAN": 0.01, "LAK": 0.01, "HSE06": 0.01}}, {"nucleus": "¹⁷O of atom 145", "is": "a hydroxyl's O", "neighbours_(and_how_many_O_each_metal_has)": "In at 2.15 Å (6 O), In at 2.19 Å (6 O), In at 2.37 Å (5 O); H at 0.971 Å", "from_the_defect_Å": 0.97, "in_the_perfect_film": "In at 2.14 Å (6 O), In at 2.20 Å (5 O), In at 2.21 Å (6 O)", "moved_from_there_Å": 0.72, "in_the_perfect_film_in_r²SCAN": {"C_Q_MHz": -1.18, "η": 0.7}, "C_Q_MHz": {"r²SCAN": -6.88, "LAK": -7.21, "HSE06": -6.81}, "η": {"r²SCAN": 0.27, "LAK": 0.22, "HSE06": 0.3}}, {"nucleus": "¹¹⁵In of atom 23", "is": "the most changed metal within 4 Å", "neighbours": "O at 2.03, 2.09, 2.10, 2.16 and 2.37 Å; nearest metal In at 3.09 Å", "from_the_defect_Å": 2.66, "in_the_perfect_film": "O at 2.07, 2.12, 2.12, 2.20 and 2.20 Å; nearest metal Zn at 3.14 Å", "moved_from_there_Å": 1.51, "in_the_perfect_film_in_r²SCAN": {"C_Q_MHz": 210, "η": 0.53}, "C_Q_MHz": {"r²SCAN": -268, "LAK": -265, "HSE06": -283}, "η": {"r²SCAN": 0.49, "LAK": 0.49, "HSE06": 0.51}}], "other_atoms_within_4_Å": {"columns": "the atom (and its neighbours), its distance from the defect in Å, C_Q in MHz in the perfect film in r²SCAN, the same here in r²SCAN, LAK and HSE06, and η here in r²SCAN", "rows": ["O 103 (InGaZn, was In2GaZn) 2.42 2.86 5.18 4.83 5.41 0.17", "O 141 (In2Zn) 2.63 4.10 -5.13 -4.82 -5.43 0.91", "In 3 (6 O) 2.63 95 -194 -193 -207 0.75", "In 2 (6 O) 2.64 221 -218 -218 -232 0.57", "O 79 (In2Zn) 2.70 4.72 5.03 4.59 5.36 0.67", "In 8 (5 O) 2.82 -217 196 193 206 0.40", "O 102 (In4) 2.86 1.82 4.13 3.77 4.45 0.63", "O 118 (In2Ga) 2.90 4.65 5.66 5.27 5.91 0.14", "Zn 46 (4 O) 3.45 -23.2 16.9 17.3 17.2 0.45", "Zn 39 (4 O) 3.49 26.2 20.7 21.2 21.2 0.35", "O 150 (InZn3) 3.54 1.40 -1.27 -1.22 -1.27 0.66", "In 17 (5 O) 3.55 173 229 226 243 0.30", "O 115 (In2Zn2) 3.70 -1.47 -1.78 -1.59 -1.98 0.27", "O 119 (In4) 3.74 1.36 2.18 2.04 2.29 0.29", "Ga 33 (4 O) 3.79 -16.0 12.6 12.5 12.9 0.80", "O 78 (In2Zn2) 3.94 -1.31 -1.28 -1.17 -1.34 0.82"]}, "run_times": ["r²SCAN ground state, with core levels and field gradients, in VASP, 2 runs (162 to 163 atoms): 574 to 599 s each on 16 vCPUs (AMD EPYC).", "LAK ground state, with core levels and field gradients, in VASP (163 atoms): 496 s on 16 vCPUs (AMD EPYC).", "HSE06 ground state, with core levels and field gradients, in VASP (163 atoms): 4,049 s on 16 vCPUs (AMD EPYC)."]}